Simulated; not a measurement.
{"formula": "Ca6AuN", "space_group": "C2/m", "property": "Bader charges", "method": {"name": "r²SCAN+rVV10, with Bader's analysis of the density", "program": "our DFT code", "known_error": "In our tests on over 100 crystals, our DFT code's and VASP's mean charges of an element differed by 0.01 e in the median, and by about 0.3 e at most, in perchlorates, where our DFT code's match a calculation with all the electrons."}, "notes": ["Sites are numbered by element in the order of the structure's list, and are given only where an element's atoms differ by 0.05 e or more.", "A Bader charge is not an oxidation state: in a salt it's usually smaller, and in an alloy it also counts how the atoms share the space.", "Our own script averages the atoms' charges, and gives any maximum of the density on a bond between two like atoms of a non-metal or metalloid to those atoms.", "The values leave out spin–orbit coupling."], "caution": "Some of these results are doubtful; see the notes after them.", "values": {"mean_charges_e": null}, "structure": {"cell": {"a": 6.884, "b": 11.324, "c": 6.582, "beta": 105.88}, "sites": [["Ca", "4i", 0.2487, 0, 0.6967], ["Ca", "8j", 0.1898, 0.3468, 0.7381], ["Au", "2a", 0, 0, 0], ["N", "2d", 0, 0.5, 0.5]], "relaxed_in": "r²SCAN+rVV10", "starting_structure": "a calculated one from the Alexandria database"}, "ground_state": {"method": "r²SCAN+rVV10", "program": "our DFT code", "energy_above_hull_meV_per_atom": 79, "magnetic_order": "ferromagnetic", "kind_of_order_is_decided_in_this_method": false}, "notes_on_the_results": {"notes": ["A run for this analysis departs from the ground state's: a moment differs by 0.52 μB. So one of the two isn't converged, or they are in different states. For that reason its figures, which follow, don't count as the crystal's values.", "Bader charges, in e, as each element's mean: Ca +0.84, Au −2.79 and N −2.15.", "The density has maxima away from the nuclei, whose 0.12 electrons per formula unit belong to no atom.", "Where an element's atoms differ, their charges by site are: Ca1 +0.89 and Ca2 +0.82.", "The atoms' regions have mean volumes, in Å³, of: Ca 26.7, Au 61.9 and N 22.5.", "The remaining notes are on the crystal's structure and ground state.", "The magnetic order is undecided, since no order with opposed spins was tried. DFT often gives a metal weak moments that the real one lacks, so this one's may not be real."]}, "run_times": {"this_property": ["Our DFT code, r²SCAN+rVV10 single point with Bader charges (8 atoms, 392 k-points, spin-polarised): 1.9 min on 16 vCPUs (Intel Xeon)."]}}